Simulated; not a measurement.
{"formula": "Ba2Mg4Sn3Bi", "space_group": "P-4m2", "property": "orbital make-up of the electronic states", "method": {"name": "r²SCAN, with Löwdin's projections of the states", "program": "our DFT code", "known_error": "In our tests on 61 crystals, our DFT code and VASP agreed within 0.05 eV on a centre and 1 point on a share nine times in ten, but another choice of orbitals often changes a share by 10 to 60% of itself, and typically moves a centre by 0.1 eV, or by 0.3 for an early metal's d and 0.7 for a metal's p."}, "notes": ["Our DFT code projects the states on free atoms' orbitals, made orthogonal by Löwdin's method, and our own script averages over energy, so counts and shares are approximate.", "A shell's centre is the mean energy of the middle 80% of its filled states, over all its element's atoms, and its marks are the means around their 10% and 90% points. Its count includes its share of the bonds, so a formally empty shell has one too.", "Energies are from the Fermi level, and states are counted down to −17 eV. A shell may have gaps between its marks, so its centre is a mean and needn't be a level. Weight in a distant band can pull a mark far out, and the centre too.", "Densities of states are of both spins, and are converged to about 5%, except beside narrow peaks and in dips. Those at the Fermi level are averaged over about 0.1 eV, so beside a steep edge they take in its tail.", "The rest of the states lies in shells that aren't named, such as most elements' outer s, or in no orbital, as between the atoms. Most metals' empty p shells aren't projected on, so their neighbours' counts and shares take in part of that weight.", "The empty d shell of Ba is projected on for the shares, and not for the counts.", "The d shell of Ba is wide enough to take in part of the neighbours' states, so its weight at the Fermi level can be too high.", "These states are calculated without spin–orbit coupling, which would split Ba 5p, Bi 6p and Sn 5p."], "structure": {"cell": {"a": 5.005, "c": 11.958}, "sites": [["Ba", "2g", 0, 0.5, 0.25], ["Mg", "1a", 0, 0, 0], ["Mg", "1b", 0.5, 0.5, 0], ["Mg", "2g", 0, 0.5, 0.6331], ["Sn", "1c", 0.5, 0.5, 0.5], ["Sn", "2g", 0, 0.5, 0.8669], ["Bi", "1d", 0, 0, 0.5]], "relaxed_in": "r²SCAN", "starting_structure": "a calculated one from the Alexandria database"}, "values": {"filled_shells": {"Ba 5p": {"electrons_per_atom": 6.0, "centre_eV": -14.18, "lower_mark_eV": -14.3, "upper_mark_eV": -14.1}, "Sn 5s": {"electrons_per_atom": 1.7, "centre_eV": -7.25, "lower_mark_eV": -8.0, "upper_mark_eV": -4.1}, "Sn 5p": {"electrons_per_atom": 4.2, "centre_eV": -1.88, "lower_mark_eV": -3.8, "upper_mark_eV": -0.6}, "Bi 6s": {"electrons_per_atom": 1.9, "centre_eV": -11.24, "lower_mark_eV": -11.7, "upper_mark_eV": -6.6}, "Bi 6p": {"electrons_per_atom": 4.2, "centre_eV": -2.81, "lower_mark_eV": -5.4, "upper_mark_eV": -1.1}}, "states_at_the_fermi_level_per_eV_per_atom": 0.16, "mean_states_per_eV_per_atom_in_ranges_from_the_fermi_level": {"−1.5 to 0 eV": 0.5, "−0.3 to 0 eV": 0.22, "0 to 0.3 eV": 0.12, "0 to 1.5 eV": 0.28}, "shares_at_the_fermi_level_percent": {"Sn 5p": 62, "Bi 6p": 15, "Ba 5d": 10, "Sn 5s": 2, "Bi 6s": 2, "the rest": 8}, "states_at_the_fermi_level_per_eV_per_atom_of_its_element": {"Ba 5d": 0.085, "Sn 5s": 0.014, "Sn 5p": 0.34, "Bi 6s": 0.036, "Bi 6p": 0.25}}, "ground_state": {"method": "r²SCAN", "program": "our DFT code", "energy_above_hull_meV_per_atom": 48, "magnetic_order": "none"}, "notes_on_the_results": {"notes": ["Within 1.5 eV of the Fermi level the density of states, per eV and atom and averaged over about 0.1 eV, is highest (0.84) at −1.45 eV. It stays above half of that from −2.23 to −0.73 eV, which reaches beyond those 1.5 eV. Within 1.5 eV of the Fermi level it is lowest (0.10) at +0.25 eV."]}, "run_times": {"this_property": ["Our DFT code, r²SCAN single point with density of states, 2 runs (10 atoms, 147 k-points, 1,014-point k-mesh for the density of states): 32 to 35 s each on 16 vCPUs (AMD EPYC).", "Of these, the runs added for the analysis of the shells (methods run: r²SCAN) used 8.5 vCPU-minutes.", "Of these, the runs added for the analysis of the Fermi level (methods run: r²SCAN) used 9.3 vCPU-minutes.", "A calculation may also rest on runs that weren't added for it."]}}